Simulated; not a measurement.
{"formula": "SrInSi", "space_group": "P6_3/mmc", "property": "orbital make-up of the electronic states", "method": {"name": "r²SCAN, with Löwdin's projections of the states", "program": "our DFT code", "known_error": "In our tests on 61 crystals, our DFT code and VASP agreed within 0.05 eV on a centre and 1 point on a share nine times in ten, but another choice of orbitals often changes a share by 10 to 60% of itself, and typically moves a centre by 0.1 eV, or by 0.3 for an early metal's d and 0.7 for a metal's p."}, "notes": ["Our DFT code projects the states on free atoms' orbitals, made orthogonal by Löwdin's method, and our own script averages over energy, so counts and shares are approximate.", "A shell's centre is the mean energy of the middle 80% of its filled states, over all its element's atoms, and its marks are the means around their 10% and 90% points. Its count includes its share of the bonds, so a formally empty shell has one too.", "Energies are from the Fermi level, and states are counted down to −17 eV. A shell may have gaps between its marks, so its centre is a mean and needn't be a level. Weight in a distant band can pull a mark far out, and the centre too.", "Densities of states are of both spins, and are converged to about 5%, except beside narrow peaks and in dips. Those at the Fermi level are averaged over about 0.1 eV, so beside a steep edge they take in its tail.", "The rest of the states lies in shells that aren't named, such as most elements' outer s, or in no orbital, as between the atoms. Most metals' empty p shells aren't projected on, so their neighbours' counts and shares take in part of that weight.", "The empty d shell of Sr is projected on for the shares, and not for the counts.", "The d shell of Sr is wide enough to take in part of the neighbours' states, so its weight at the Fermi level can be too high.", "These states are calculated without spin–orbit coupling, which would split In 5p."], "values": {"filled_shells": {"In 5s": {"electrons_per_atom": 1.2, "centre_eV": -6.39, "lower_mark_eV": -9.3, "upper_mark_eV": -3.1}, "In 5p": {"electrons_per_atom": 2.4, "centre_eV": -3.07, "lower_mark_eV": -8.1, "upper_mark_eV": -0.8}, "Si 3p": {"electrons_per_atom": 3.4, "centre_eV": -2.64, "lower_mark_eV": -5.9, "upper_mark_eV": -1.1}}, "states_at_the_fermi_level_per_eV_per_atom": 0.31, "mean_states_per_eV_per_atom_in_ranges_from_the_fermi_level": {"−1.5 to 0 eV": 0.28, "−0.3 to 0 eV": 0.32, "0 to 0.3 eV": 0.31, "0 to 1.5 eV": 0.38}, "shares_at_the_fermi_level_percent": {"Sr 4d": 44, "In 5p": 26, "Si 3p": 20, "In 5s": 4, "the rest": 6}, "states_at_the_fermi_level_per_eV_per_atom_of_its_element": {"Sr 4d": 0.41, "In 5s": 0.037, "In 5p": 0.25, "Si 3p": 0.19}}, "structure": {"cell": {"a": 4.455, "c": 19.257}, "sites": [["Sr", "2a", 0, 0, 0], ["Sr", "2b", 0, 0, 0.25], ["In", "4f", "1/3", "2/3", 0.1416], ["Si", "4f", "1/3", "2/3", 0.6075]], "relaxed_in": "r²SCAN", "starting_structure": "a calculated one from the Alexandria database"}, "ground_state": {"method": "r²SCAN", "program": "our DFT code", "energy_above_hull_meV_per_atom": 76, "magnetic_order": "none"}, "notes_on_the_results": {"notes": ["Within 1.5 eV of the Fermi level the density of states, per eV and atom and averaged over about 0.1 eV, is highest (0.52) at +1.15 eV. Within 1.5 eV of the Fermi level it is lowest (0.17) at −0.45 eV."]}, "run_times": {"this_property": ["Our DFT code, r²SCAN single point with density of states, 2 runs (12 atoms, 243 k-points, 1,156-point k-mesh for the density of states): 30 to 32 s each on 16 vCPUs (Intel Xeon).", "Of these, the runs added for the analysis of the shells (methods run: r²SCAN) used 8.5 vCPU-minutes.", "Of these, the runs added for the analysis of the Fermi level (methods run: r²SCAN) used 8.0 vCPU-minutes.", "A calculation may also rest on runs that weren't added for it."]}}